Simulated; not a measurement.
{"formula": "TiPd6In", "space_group": "P4/mmm", "property": "surface energy and work function", "of": {"face": "(1 0 1)", "terminations": ["1.5 Pd (out of 2 Pd), with TiPd at 0.87 Å beneath it as cut", "0.5 Pd (out of 2 Pd), with PdIn at 0.84 Å, 2 Pd at 1.73 Å and TiPd at 2.61 Å beneath it as cut"]}, "method": {"name": "r²SCAN on a slab", "program": "dft", "known_error": "In our r²SCAN tests, work functions were 0.2 eV too low on average and up to 0.7 (37 faces of 16 crystals), and five elements' mean surface energies within 21% of measurement; compounds' are untested."}, "notes": ["The surface stress is rough: in our test on one face of a metal, it went from 0.8 to 1.9 N/m with the mesh and the thickness.", "The cut shares one plane's atoms unevenly between the two sides, and a face that ends in a whole plane can have very different values.", "The slab's two sides differ, so its energy and stress are their means, and any pair of numbers is in the order of the terminations.", "The slab is bare and stoichiometric. A learned potential (PET-OMat) chose its cut and starting positions, from which r²SCAN relaxed it, with its middle held. A reconstruction may have been missed, and no other thickness was tried."], "values": {"mean_surface_energy_J_per_m2": 1.83, "work_function_eV": [4.34, 4.29], "mean_tensile_surface_stress_averaged_over_directions_N_per_m": 1.5, "outer_atoms_move_out_from_slab_middle_A": [{"Pd": -0.09}, {"Pd": -0.25}]}, "structure": {"cell": {"a": 3.949, "c": 7.884}, "sites": [["Ti", "1a", 0, 0, 0], ["Pd", "1c", 0.5, 0.5, 0], ["Pd", "1d", 0.5, 0.5, 0.5], ["Pd", "4i", 0, 0.5, 0.239], ["In", "1b", 0, 0, 0.5]], "relaxed_in": "r²SCAN", "starting_structure": "a calculated one from the Alexandria database", "slab": {"atoms": 48, "thickness_A": 10.6, "surface_cell": {"a": 7.9, "b": 8.82, "gamma": 90.0}}}, "ground_state": {"method": "r²SCAN", "program": "dft", "energy_above_hull_meV_per_atom": 0, "magnetic_order": "none"}, "notes_on_the_results": {"notes": ["The cut breaks 28.7 Pd–Pd (2.73 to 2.85 Å), 17.2 Pd–In (2.79 to 2.85 Å) and 11.5 Ti–Pd (2.73 to 2.79 Å) bonds per nm², for the two new faces together.", "Another cut of this face gives 1.83 J/m², as the mean of its two sides.", "Another cut of this face gives 1.84 J/m²."]}, "run_times": {"this_property": ["The learned potential PET-OMat, first guess at the structure, which DFT may not use (8 atoms): 14 s on 4 vCPUs (Intel Xeon).", "The learned potential PET-OMat, screening and relaxations of candidate slabs, 3 runs (at most 112 atoms): from 18 s (1 face) to 2.9 min (13 faces) on 16 vCPUs (AMD EPYC), summing to 4.0 min.", "r²SCAN relaxation in a fixed cell, 5 runs (cell with vacuum): from 17 s (16 atoms, 100 k-points, 4 steps) to 74 s (48 atoms, 25 k-points, 5 steps) on 16 vCPUs, summing to 3.8 min.", "r²SCAN single point, 4 runs: from 35 s (8 atoms, 1,764 k-points) to 95 s (8 atoms, 1,862 k-points) on 4 vCPUs (Intel Xeon), summing to 4.5 min.", "r²SCAN single point, 5 runs: from 29 s (16 atoms, 931 k-points) to 3.2 min (48 atoms, 49 k-points, cell with vacuum) on 16 vCPUs, summing to 7.1 min.", "Together these used 4.3 vCPU-hours.", "These runs were for 5 cuts of its faces together."]}}